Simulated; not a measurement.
{"formula": "CaFe2AsP", "space_group": "I4mm", "property": "relaxed structure and formation energy", "method": {"name": "r²SCAN", "program": "dft", "known_error": "On magnetic metals in our tests, it missed measured formation enthalpies by 0.08 eV per atom and volumes by 2% on average. Its competing phases and elements may have used any of our builds. Put on one zero, their energies agreed within 0.13 meV per atom in nine of ten, but about one magnetic run in fifty ended in another state."}, "notes": ["A learned potential took the relaxation's first steps, and DFT finished it. No distortion of lower symmetry was looked for, except any that an order of spins or orbitals brings, so the crystal may be unstable against one.", "The hull is built from a list of measured and predicted phases of these elements, in the same method. Most of those were relaxed by a learned potential and then loosely by DFT, which in a few left the potential's cell as it was.", "In our tests the cohesive energies of 22 transition metals missed by 0.4 eV per atom on average, and a compound carries its elements' errors in proportion.", "The states at the Fermi level are averaged over about 0.1 eV.", "Our list of phases has no other structure of this formula, so none was compared.", "r²SCAN puts the magnetic metals Cr, Fe and Co too low in energy beside many of their compounds, so one that has been made can seem unstable, most of all where that element is among its competing phases. In our tests, the formation energies of CoSb, Co₂P, Zr₂Co, HfCo₂, FeGe, FeSi and Cr₃Si lay about 0.1 to 0.2 eV per atom above measured ones, but those of Pt's alloys with Cr or Fe (CrPt₃, FePt, FePt₃ and Fe₃Pt) lay about as far below.", "In square sheets of Fe in tetrahedra, r²SCAN gives moments that are too large, and often a gap. Real crystals with such sheets are mostly metals, with smaller moments or, as in FeSe and LiFeAs, no magnetic order.", "r²SCAN can give a metal moments that are too large, or that the real one lacks, and can choose the wrong order."], "caution": "Some of these results are doubtful; see the notes after them.", "values": {"formation_energy_eV_per_atom": -0.664, "energy_above_hull_meV_per_atom": 47, "cohesive_energy_eV_per_atom": 4.2, "band_gap_eV": 0.0, "states_at_fermi_level_per_eV_per_atom": 0.14, "unenhanced_sommerfeld_coefficient_mJ_per_K2_per_mol_of_atoms": 0.33, "density_g_per_cm3": 4.93, "volume_Å3_per_atom": 17.37, "magnetic_order": "antiferromagnetic", "kind_of_order_is_decided_in_this_method": true, "net_moment_μB_per_formula_unit": 0.0, "dimensions_of_bonding": 3, "is_polar": true, "nearest_neighbours_Å": {"Fe–P": 2.28, "Fe–As": 2.41, "Ca–P": 3.14}, "neighbours": {"Ca": "4 P at 3.14 Å and 4 As at 3.16 Å [CaP₄As₄ cube]", "Fe": "2 P at 2.28 Å, 2 As at 2.41 Å and 4 Fe at 2.72 Å [FeP₂As₂ tetrahedron, angles 106 to 115°]", "As": "4 Fe at 2.41 Å and 4 Ca at 3.16 Å", "P": "4 Fe at 2.28 Å and 4 Ca at 3.14 Å"}, "shortest_distances_of_other_pairs_Å": {"Ca–Fe": 3.41, "Ca–Ca": 3.84}, "lowest_mixture_of_other_formulas": [{"formula": "CaAs", "space_group": "P-62m", "share_of_atoms": 0.4, "formation_energy_eV_per_atom": -1.288, "structure_is_from": "the Materials Project"}, {"formula": "Fe3P", "space_group": "I-4", "share_of_atoms": 0.4, "formation_energy_eV_per_atom": -0.264, "structure_is_from": "the Materials Project"}, {"formula": "FeP", "space_group": "Pnma", "share_of_atoms": 0.2, "formation_energy_eV_per_atom": -0.45, "structure_is_from": "the Materials Project"}], "energy_above_that_mixture_meV_per_atom": 47}, "structure": {"cell": {"a": 3.843, "c": 11.767}, "sites": [["Ca", "2a", 0, 0, 0], ["Fe", "4b", 0, 0.5, 0.239], ["As", "2a", 0, 0, 0.3621], ["P", "2a", 0, 0, 0.6343]], "relaxed_in": "r²SCAN", "before_relaxation": {"source": "a calculated one from the Open Quantum Materials Database", "space_group": "I4mm", "cell": {"a": 3.891, "c": 10.167}, "sites": [["Ca", "2a", 0, 0, 0], ["Fe", "4b", 0, 0.5, 0.2408], ["As", "2a", 0, 0, 0.364], ["P", "2a", 0, 0, 0.642]]}}, "notes_on_the_results": {"notes": ["Through its 4 As and 4 P, Ca shares faces with 4 Ca, edges with 4 Ca and 8 Fe, and corners with 16 Fe. Through its 2 As and 2 P, Fe shares edges with 4 Ca and 4 Fe, and corners with 8 Ca and 4 Fe (Fe–P/As–Fe 106 to 115°).", "The formation energy is relative to fcc Ca, ferromagnetic bcc Fe, black As (not its usual form) and black P (measured enthalpies usually start from red P or else from white P, which lies higher).", "In its magnetic order, a distortion strains the crystal by up to 1.8%, which is averaged out in the structure that is given.", "It has no gap, as the valence and conduction bands overlap, by at least 0.34 eV."]}, "run_times": {"relaxation_and_ground_state": ["The learned potential PET-OMat, first guess at the structure, which DFT may not use (5 atoms): 12 s on 4 vCPUs (AMD EPYC).", "r²SCAN single point, 21 runs: from 7 s (5 atoms, 576 k-points, light settings) to 28 s (10 atoms, 288 k-points, spin-polarised, light settings) on 4 vCPUs (AMD EPYC), summing to 6.0 min.", "r²SCAN single point, 3 runs (spin-polarised): from 18 s to 24 s (both of those: 20 atoms, 144 k-points, light settings) on 16 vCPUs (AMD EPYC), summing to 63 s.", "r²SCAN relaxation, 4 runs (5 atoms, 512 k-points): from 15 s (spin-polarised, 2 steps) to 35 s (spin-polarised, 8 steps) on 4 vCPUs (AMD EPYC), summing to 97 s.", "r²SCAN relaxation, 3 runs (10 atoms, spin-polarised): from 12 s (256 k-points, 7 steps) to 25 s (256 k-points, 8 steps) on 16 vCPUs (AMD EPYC), summing to 50 s.", "r²SCAN single point with band energies, 4 runs (10 atoms, 504 k-points, spin-polarised): from 17 s (bands at 33 k-points) to 72 s (bands at 727 k-points) on 16 vCPUs (AMD EPYC), summing to 2.5 min.", "Together these used 1.7 vCPU-hours."]}}